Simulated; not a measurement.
{"material": "amorphous Si₁₆Ga₁₃Te₅₆.₁Se₁₄.₉", "family": "chalcogenide glasses", "design": {"Ge": 0, "As": 0, "Sb": 0, "Si": 16, "Ga": 13, "chalcogens": {"Te": 79, "Se": 21}}, "nominal_atomic_percent": {"Si": 16, "Ga": 13, "Te": 56.09, "Se": 14.91}, "method": "A learned potential (a NEP fitted to r²SCAN-D3) cooled 16 melts of about 400 atoms from 1400 K at 0.5 K/ps in LAMMPS. The melts were cooled under 0.1 GPa, which was then released. The densities and neighbours are the potential's, at 300 K, over the 16 that stayed amorphous. The mean coordination counts an atom's neighbours, which lie within 1.18 times the sum of the covalent radii. The neighbours are counted in the same way. The rest are means over small cells, which the potential quenched faster. r²SCAN-D3 in the DFT code relaxed the atoms without spin, in a cell whose volume the potential had set, and HSE06 was run on the result. A gap lies between a cell's highest filled and lowest empty levels at Γ. The gap without tail states leaves about four orbitals per hundred atoms out of each band. The formation energy is from the elements' crystals, with no correction. The quench is many orders of magnitude faster than any real melt's, and the glass has no hydrogen or pores, so a deposited film may be denser or lighter. This composition may crystallise or unmix when it is really melted. In tests r²SCAN-D3 lowered the potential's resting cells by 20 to 75 meV/atom, so the potential's structures are approximate.", "check_against_measurements": {"summary": "This method's density was compared with 44 bulk chalcogenide glasses. It was 5% low on average and 12% low at worst, and a change between any two was off by 4.4% (root mean square). Between like glasses of one series it did no better than keeping the volume of an atom constant. The error follows the composition, for a reason that is unchecked. Ge–As–Se glasses with at most 25% Ge and at least 60% Se were 6 to 10% too light and GeS₂ 12%, while selenides with 33 to 40% Ge were within 2%, glasses with Ga within about 3%, and tellurides 0 to 5% too light. The number density is the same quantity over the known mean mass, so it has the same errors. No deposited film was compared, and nor was any gap, formation energy or coordination number.", "properties": {"density": {"bar": "met", "least_change_taken_as_resolved": "13%"}, "number density": {"bar": "met", "least_change_taken_as_resolved": "13%"}}}, "density_g_per_cm3": {"mean": 4.61, "standard_error": 0.007}, "atoms_per_nm3": {"mean": 28.646, "standard_error": 0.044}, "mean_coordination": {"mean": 2.68, "standard_error": 0.005}, "formation_energy_ev_per_atom": {"mean": -0.142, "standard_error": 0.003}, "r2scan_gap_ev": {"mean": 0.341, "standard_error": 0.081}, "r2scan_gap_without_tail_states_ev": {"mean": 1.263, "standard_error": 0.03}, "hse06_gap_ev": {"mean": 0.554, "standard_error": 0.125}, "hse06_gap_without_tail_states_ev": {"mean": 1.69, "standard_error": 0.034}, "each_glass_density_g_per_cm3": [4.592, 4.6, 4.571, 4.662, 4.568, 4.598, 4.607, 4.623, 4.627, 4.636, 4.576, 4.605, 4.581, 4.637, 4.648, 4.623], "neighbours": {"Ga": {"Si": {"number": 0.006, "distance_angstrom": 2.47}, "Se": {"number": 0.732, "distance_angstrom": 2.457}, "Te": {"number": 3.257, "distance_angstrom": 2.65}}, "Si": {"Ga": {"number": 0.005, "distance_angstrom": 2.47}, "Si": {"number": 0.227, "distance_angstrom": 2.358}, "Se": {"number": 1.307, "distance_angstrom": 2.293}, "Te": {"number": 2.462, "distance_angstrom": 2.534}}, "Se": {"Ga": {"number": 0.638, "distance_angstrom": 2.457}, "Si": {"number": 1.403, "distance_angstrom": 2.293}, "Te": {"number": 0.036, "distance_angstrom": 2.65}}, "Te": {"Ga": {"number": 0.755, "distance_angstrom": 2.65}, "Si": {"number": 0.702, "distance_angstrom": 2.534}, "Se": {"number": 0.009, "distance_angstrom": 2.65}, "Te": {"number": 0.693, "distance_angstrom": 2.847}}}, "small_cells": {"asked": 6, "relaxed": 6, "with_hse06": 6, "whose_relaxation_ended_early": 0, "with_crystalline_order": 0}, "run_times": ["a learned potential's quench at 0.5 K/ps in LAMMPS, 4 melts to a run, 4 runs (399 to 401 atoms): 6,727 to 6,851 s each on 4 vCPUs (AMD EPYC).", "a learned potential's quench of 6 small cells in LAMMPS (80 atoms): 259 s on 4 vCPUs (AMD EPYC).", "r²SCAN-D3 relaxation, 6 runs (78 to 83 atoms): 226 to 518 s each on 16 vCPUs (AMD EPYC).", "r²SCAN-D3 single point, 6 runs (78 to 83 atoms): 16 to 31 s each on 16 vCPUs (AMD EPYC, Intel Xeon).", "HSE06 single point, 6 runs (78 to 83 atoms): 39 to 78 s each on 16 vCPUs (AMD EPYC, Intel Xeon)."]}